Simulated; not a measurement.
{"formula": "Hf2RuAl3", "space_group": "R-3m", "property": "optical response and colour of a metal", "method": {"name": "r²SCAN", "program": "dft", "known_error": "In our tests on 21 metals, its reflectance near 633 nm missed the measured one by 4 percentage points in the median, but by 19 to 28 in copper, TiN and AuAl₂, and in an earlier test by 38 in VN."}, "notes": ["The spectrum is that of independent particles, without local fields or spin–orbit coupling. The free electrons' damping isn't calculated, but taken as 0.1 eV. The transitions between bands are smeared by 0.1 eV, and their lifetimes, which would smooth peaks and dips, are left out.", "A reflectance is a flat surface's at normal incidence, and the colour is that of its mirror reflection in daylight. They and ε are means over polarisations. The film is free-standing and has that mean ε, and the sunlight is AM1.5G. The sphere is far smaller than the wavelength, and a value for a range is a mean over photon energy.", "The lowest plasmon is taken as the first energy at which ε₁ rises through zero with an ε₂ under 2, or under 5 if that zero is sharp. The strongest peak of energy loss can lie far higher. Over 8 eV ε₁ often grazes zero, so the plasmon can be many eV wide, and another zero could have counted. Its energy hasn't been tested against measurement."], "values": {"unscreened_plasma_energy_of_free_electrons_eV": 4.03, "least_unscreened_plasma_energy_over_polarisations_eV": 3.84, "polarisation_of_plasmon_and_onset": "along c", "lowest_plasmon_eV": 18.14, "interband_onset_eV": null, "reflectance_percent": {"450 nm": 47, "550 nm": 52, "633 nm": 56, "650 nm": 57}, "permittivity_at_633_nm": {"ε1": -3.8, "ε2": 19}, "interband_ε2": {"0.5 eV": 66, "0.75 eV": 54, "1 eV": 44, "1.25 eV": 30, "1.5 eV": 27, "2 eV": 18, "3 eV": 12, "5 eV": 9.0}, "plasmonic_quality_−ε1/ε2_at_633_nm": 0.2, "colour_CIELAB": {"L*": 78, "a*": 0, "b*": 6, "C*": 6}, "sunlight_absorbed_by_an_opaque_piece_percent": 40, "daylight_through_a_10_nm_film_percent": 27, "width_of_hyperbolic_range_eV": 0.0, "absorption_of_a_small_sphere_in_water_um2_per_um3": {"400 to 700 nm": 18, "700 to 1350 nm": 5.0}, "mean_interband_ε2_from_800_to_2500_nm": 43}, "structure": {"cell": {"a": 5.222, "c": 12.698}, "sites": [["Hf", "6c", 0, 0, 0.3715], ["Ru", "3a", 0, 0, 0], ["Al", "9d", 0.5, 0, 0.5]], "relaxed_in": "r²SCAN", "starting_structure": "a calculated one from the Alexandria database"}, "ground_state": {"method": "r²SCAN", "program": "dft", "energy_above_hull_meV_per_atom": 19, "magnetic_order": "none"}, "notes_on_the_results": {"notes": ["The free electrons' plasma energy is 4.03 eV (3.8 across c and 4.4 along c). The plasmon is given for light polarised along c, where the crystal conducts best. That polarisation's ε₁ first rises through zero at 1.23 eV, but with an ε₂ of 34 that is too damped to count as a plasmon. The lowest zero that is sharp, or has little loss, is the plasmon at 18.14 eV.", "Up to 8 eV, the mean ε₂ of the transitions between bands has local peaks of 10 at 4.8 eV and 9.9 at 7.1 eV. For light polarised along c, the ε₂ of the transitions between bands is already over 1 at 0.3 eV, the lowest energy that is looked at, so no onset is given. A clear window, in which it stays under 1 just above the plasmon, is looked for only where the plasmon lies under 5 eV.", "At 633 nm, depending on the polarisation, it reflects 53% across c and 62% along c, a contrast of 9 points.", "Between 0.5 and 5 eV, a small sphere of it in water absorbs with its most prominent peak at 4.24 eV, where its cross-section for each volume is 44 μm² per μm³ and ε is 0.72 + 8.0i for the polarisation that absorbs most. The sphere's plasmon needs ε₁ near −3.5 and a small ε₂.", "From 2.58 eV to 3.37 eV, ε₁ is negative for one polarisation and positive for another, and that is the widest of several such stretches. But to count as hyperbolic it has to be larger in size than ε₂ in both, and no such range is 0.05 eV wide. Within that stretch it comes nearest at 2.92 eV, where ε is 1.8 + 12i across c and −4.6 + 13i along c.", "The remaining notes are on the crystal's structure and ground state.", "The crystal lies 19 meV per atom above another structure of this formula, one from Alexandria in space group P6_3/mmc."]}, "run_times": {"this_property": ["r²SCAN single point with independent-particle optics (6 atoms, 676 k-points, 338-point k-mesh for the optics, 86 bands, k·p interpolation between the k-points): 66 s on 4 vCPUs (Intel Xeon)."]}}